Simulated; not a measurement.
{"formula": "La5SbSe4", "space_group": "I4/mmm", "property": "plasma frequency and Fermi velocity", "method": {"name": "r²SCAN+rVV10", "program": "The DFT code and BoltzTraP2 26.3.1", "known_error": "In our tests on 28 metals, its plasma frequencies missed the measured ones by 13% in the median and were mostly too high, most of all in the magnets Fe and FeSn, at 1.7 and 2.6 times the measured."}, "notes": ["BoltzTraP2 interpolated the bands from 456 irreducible k-points. The sums over the Fermi surface are at 300 K, without spin–orbit coupling. The plasma frequency is Drude's, unscreened. All electrons are taken to have one mean free path λ, which isn't calculated. Correlations that make electrons heavier are left out."], "values": {"plasma_frequency_eV": 4.29, "rms_fermi_velocity_1e5_m_per_s": 6.39, "resistivity_times_mean_free_path_1e-16_ohm_m2": 17.9, "lowest_plasma_frequency_eV": 4.1, "highest_plasma_frequency_eV": 4.38, "resistivity_times_mean_free_path_along_best_axis_1e-16_ohm_m2": 16.6, "resistivity_times_mean_free_path_along_worst_axis_1e-16_ohm_m2": 21.5}, "structure": {"cell": {"a": 4.375, "c": 30.834}, "sites": [["La", "2a", 0, 0, 0], ["La", "4e", 0, 0, 0.201], ["La", "4e", 0, 0, 0.3967], ["Sb", "2b", 0, 0, 0.5], ["Se", "4e", 0, 0, 0.1014], ["Se", "4e", 0, 0, 0.2989]], "relaxed_in": "r²SCAN+rVV10", "starting_structure": "a guess, made by putting other elements into a known structure and scaling its cell"}, "ground_state": {"method": "r²SCAN+rVV10", "program": "dft", "energy_above_hull_meV_per_atom": 21, "magnetic_order": "none"}, "notes_on_the_results": {"notes": ["The plasma frequency is 4.38 eV in the ab plane and 4.10 along c, with a root mean square of 4.29. On their own k-mesh, these sums have 0.51 states per eV and atom at the Fermi level.", "The resistivity times λ is 16.6 × 10⁻¹⁶ Ω m² in the ab plane and 21.5 along c, with a harmonic mean of 17.9.", "The remaining notes are on the crystal's structure and ground state.", "Another structure of this formula, one from Alexandria in space group Immm, lies 9 meV per atom below the crystal."]}, "run_times": {"this_property": ["r²SCAN+rVV10 single point with band energies, 7 runs (10 atoms, 243 k-points): from 7 s (bands at 35 k-points) to 23 s (bands at 320 k-points) on 16 vCPUs, summing to 1.9 min.", "BoltzTraP2, band interpolation and Boltzmann transport, 4 runs (10 atoms, 7 bands): from 3 s (35 irreducible k-points) to 5 s (456 irreducible k-points) on 4 vCPUs (AMD EPYC), summing to 17 s.", "Together these used 31 vCPU-minutes."]}}